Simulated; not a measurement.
{"formula": "C15H12ClN3O5", "space_group": "P2_1", "property": "spin–orbit splittings at the band edges", "method": {"name": "r²SCAN with spin–orbit coupling", "program": "dft", "known_error": "In our tests on 11 semiconductors with no atom heavier than tellurium, r²SCAN's split-off energies were typically 5% under the measured ones (in Carrier and Wei, arXiv:cond-mat/0403409), while its gaps are usually too narrow, and its spin splittings have had only one test against measurement (Sakano et al., arXiv:1205.3005)."}, "notes": ["The bands, and so the gap, were made self-consistent with spin–orbit coupling, with no atom moved.", "Coordinates of k are in the reciprocal axes of the conventional cell."], "caution": "The crystal's structure or ground state is in some doubt; see the notes after the results.", "values": {"r²SCAN_gap_without_the_coupling_eV": 1.69, "r²SCAN_gap_with_the_coupling_eV": 1.69, "valence_top_at": "zone-boundary point k = (0.5, 0, −0.5)", "conduction_bottom_at": "zone-boundary point k = (0.5, 0.5, 0)", "valence_spin_splitting_meV": 0, "valence_spin_splitting_coefficient_α_eV_Å": "under 0.05", "conduction_spin_splitting_meV": 0}, "structure": {"cell": {"a": 4.729, "b": 6.033, "c": 24.817, "beta": 94.97}, "sites": [["C", "2a", -0.0067, 0, 0.4048], ["C", "2a", 0.013, 0.7694, 0.3229], ["C", "2a", 0.0829, 0.1781, 0.4372], ["C", "2a", 0.1177, 0.958, 0.3568], ["C", "2a", 0.1564, 0.2302, 0.1899], ["C", "2a", 0.2192, 0.4264, 0.9758], ["C", "2a", 0.2255, 0.4377, 0.2154], ["C", "2a", 0.2965, 0.3141, 0.4208], ["C", "2a", 0.295, 0.1589, 0.1456], ["C", "2a", 0.3466, 0.7213, 0.9213], ["C", "2a", 0.3316, 0.0976, 0.3412], ["C", "2a", 0.4216, 0.277, 0.373], ["C", "2a", 0.4491, 0.003, 0.853], ["C", "2a", 0.4252, 0.5724, 0.1917], ["C", "2a", 0.5074, 0.7926, 0.876], ["H", "2a", -0.0111, 0.2112, 0.4747], ["H", "2a", 0.0494, 0.9135, 0.7254], ["H", "2a", -0.0049, 0.4502, 0.9631], ["H", "2a", 0.174, 0.3918, 0.5835], ["H", "2a", 0.2676, 0.2507, 0.9797], ["H", "2a", 0.243, -0.0027, 0.1288], ["H", "2a", 0.2699, 0.5137, 0.0138], ["H", "2a", 0.2982, 0.1098, 0.8708], ["H", "2a", 0.4116, 0.7068, 0.2981], ["H", "2a", 0.428, 0.07, 0.3037], ["H", "2a", 0.4139, 0.887, 0.6389], ["H", "2a", 0.4803, 0.7324, 0.2092], ["O", "2a", 0.0934, 0.4047, 0.8134], ["O", "2a", 0.1889, 0.6461, 0.753], ["O", "2a", 0.1848, 0.8415, 0.9432], ["O", "2a", 0.2248, 0.1853, 0.6751], ["O", "2a", 0.3913, 0.5085, 0.9348], ["N", "2a", 0.0518, 0.5858, 0.7913], ["N", "2a", 0.1137, 0.5003, 0.2609], ["N", "2a", 0.1969, 0.6889, 0.2886], ["Cl", "2a", 0.4159, 0.5352, 0.4614]], "relaxed_in": "r²SCAN+rVV10", "starting_structure": "a measured one from the Crystallography Open Database"}, "ground_state": {"method": "r²SCAN+rVV10", "program": "dft", "energy_above_hull_meV_per_atom": 358, "magnetic_order": "none"}, "notes_on_the_results": {"notes": ["Without the coupling, neither edge is a threefold level that lies clear of the other bands, so no split-off energy is given.", "Spins at the valence edge: the band's two branches lie within 1 meV of each other. Near the zone-boundary point k = (0.5, 0, −0.5) they have no splitting that is linear in k, or one with a coefficient under 0.05 eV Å.", "Spins at the conduction edge: the band's two branches lie within 1 meV of each other. At the zone-boundary point k = (0.5, 0.5, 0) the level is fourfold, or nearly, so no one linear coefficient describes it.", "The remaining notes are on the crystal's structure and ground state.", "In our tests on crystals of molecules, so narrow a gap in r²SCAN+rVV10 was typically 25 to 40% narrower than HSE06's, which may itself be too narrow."]}, "run_times": {"this_property": ["r²SCAN single point, 2 runs (72 atoms): 10 s (18 k-points) and 36 s (60 k-points) on 16 vCPUs (Intel Xeon).", "r²SCAN single point with band energies, 3 runs (72 atoms, 18 k-points): from 30 s (bands at 24 k-points) to 72 s (bands at 47 k-points) on 16 vCPUs (Intel Xeon), summing to 2.3 min.", "r²SCAN+SOC single point with band energies (72 atoms, 18 k-points, with a search for the band edges over many further k-points): 3.7 min on 16 vCPUs (Intel Xeon).", "Together these used 1.8 vCPU-hours."]}}